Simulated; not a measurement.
{"material": "amorphous SiO₂/largely crystalline HfO₂ with an oxide layer of 75% Na and 25% Ga", "family": "dipole layers between amorphous silica and largely crystalline hafnia", "design": {"dopant": "Ga", "codopant": "Na", "share": 75}, "added_cations_1e14_per_cm2": {"Ga": 1.81, "Na": 5.44}, "method": "Learned potentials made this structure. NEP89 quenched the two films, and PET-MAD relaxed them, and then, with every mass set to 25 u, melted the middle of the stack at 5000 K, held it at 3200 K for 4.5 ps, cooled it to 1400 K in 9 ps and then to 100 K, and relaxed it. r²SCAN at 500 eV (PAW, Γ point, dipole correction) then relaxed it for up to 12 steps, towards 0.12 eV/Å. Atoms tagged 0 stayed where the potentials put them, and those tagged 2 moved as one body. The undoped stacks' and crystalline oxides' values were calculated beforehand in the DFT code, with the same PAW files. A threshold shift is the vacuum step of a blank, which is the same stack with a layer of HfO₂, less this stack's.", "check_against_measurements": "This method missed its check: for six elements, differences between mean shifts were 0.32 V off, where 0.25 was allowed and predicting no change gives 0.44. That supports a large change's direction, and not its size. The other quantities are unchecked. No measured shift was compared for Ga. No measured shift was compared for Na.", "limits": "There is no silicon channel, gate metal or fixed charge, and the layer was put at the interface by hand. The potentials have no explicit long-range electrostatics. PET-MAD's energies favour large dipoles more than r²SCAN's do, so it probably exaggerates differences between layers. The slab's free faces can set its gap. The melt's height is fixed by an assumed volume for each oxide, which the added thickness mostly repeats.", "note": "This is one small glass. Its step scatters from glass to glass by 0.6 to 1.2 V, depending on the layer, so only the mean of many is a prediction. A state's shares are as the DFT code divides it among the atoms, and another division would give other shares.", "zero_of_the_shifts": "The blank only adds HfO₂ to HfO₂, which should shift nothing, yet its vacuum step lies 0.26 ± 0.05 V from that of the stack with no layer, for an unknown cause. So the zero of these shifts is unsure by about that much, and those from the blank were mostly more negative than the measured ones.", "threshold_shift_of_all_cells_V": {"mean": -1.174, "standard_error": 0.081, "cells": 125, "mean_from_the_stack_with_no_layer": -0.91}, "r2SCAN": {"vacuum_step_hafnia_less_silica_eV": -0.63, "slab_gap_eV": 4.035, "highest_filled_state_shares": {"O": 0.9, "Si": 0.0, "Hf": 0.06, "Ga": 0.0, "Na": 0.04}, "lowest_empty_state_shares": {"O": 0.4, "Si": 0.0, "Hf": 0.6, "Ga": 0.0, "Na": 0.0}, "threshold_shift_V": -0.978, "largest_force_left_eV_per_angstrom": 0.269, "dopants": {"Ga": {"effective_coordination_number": 3.95, "oxygen_bond_angstrom": 1.853, "share_of_its_oxygens_on_Si": 0.43, "share_of_its_oxygens_on_Hf": 0.57}, "Na": {"effective_coordination_number": 4.63, "oxygen_bond_angstrom": 2.419, "share_of_its_oxygens_on_Si": 0.7, "share_of_its_oxygens_on_Hf": 0.35}}, "Si_O_Si_bridges": 45, "oxygens_on_one_Si": 7, "O_O_bonds": 0}, "structure_from_the_learned_potentials": {"cell_angstrom": [10.5, 10.5, 28.0], "elements": "O O O Si O Si O Si O O O Si Si O Si O Si O O Si O O O Si Si O O O Si Si O Si O Si O Si O Si O Si O O Si O Si O O O O Si O O O O O O O O O O Si O Si O Si O O O O O Si O Hf Hf O Hf O O O O O O Hf O Hf Hf O Hf O Hf O O O O O Hf Hf Hf O O Hf O Hf O O O O Hf Hf O O O Hf O O O Hf O O Hf O O O Hf O O O O O O Hf O Hf O O O Hf O O Hf O O Hf O O Ga Na Na Ga O Na O O Na Na O O Na", "tags": "11101001101000111110100100000011100101010110010010110101001111001000111022211212212212111122111211121212112121212212112221222121211121221212122111111111111111", "positions_angstrom": [[2.5, 5.994, 10.069], [6.128, 9.63, 12.452], [4.376, 0.587, 9.82], [3.048, 6.274, 8.483], [5.575, 5.932, 9.946], [3.704, 4.766, 6.018], [3.866, 1.414, 7.528], [2.03, 9.424, 11.449], [0.498, 9.065, 11.987], [5.513, 8.206, 5.403], [8.754, 5.298, 12.548], [8.765, 9.824, 6.336], [5.03, 0.634, 8.345], [2.208, 0.648, 5.58], [1.036, 6.282, 14.451], [2.71, 0.306, 11.953], [5.638, 7.294, 9.026], [8.4, 8.468, 11.37], [8.384, 1.579, 9.871], [8.962, 6.721, 6.527], [4.027, 5.795, 12.206], [8.94, 5.704, 7.807], [10.147, 10.12, 5.492], [2.636, 6.463, 11.658], [7.987, 1.631, 8.323], [7.657, 6.452, 5.557], [0.04, 3.918, 8.964], [5.44, 9.821, 7.454], [5.764, 9.775, 5.847], [8.961, 4.293, 8.604], [2.883, 8.084, 11.745], [6.756, 8.511, 11.528], [0.532, 1.401, 8.864], [3.611, 1.467, 5.928], [2.461, 5.691, 5.415], [5.522, 5.837, 11.578], [8.666, 0.412, 7.526], [9.029, 1.833, 11.33], [1.766, 6.825, 7.662], [0.708, 10.315, 9.026], [6.324, 6.992, 7.601], [8.117, 4.377, 10.004], [3.487, 1.452, 10.983], [6.371, 1.542, 8.396], [6.106, 6.777, 5.995], [8.315, 9.133, 13.981], [8.414, 3.063, 7.674], [5.112, 5.533, 5.592], [1.928, 9.702, 9.872], [1.471, 6.856, 6.053], [6.254, 8.466, 9.949], [9.876, 9.725, 9.728], [4.819, 0.511, 5.252], [2.374, 2.49, 10.21], [8.879, 8.308, 6.932], [6.298, 4.48, 11.891], [3.632, 4.993, 7.639], [3.628, 3.132, 5.606], [1.474, 6.122, 12.774], [10.464, 2.562, 11.186], [9.578, 9.559, 11.313], [6.347, 7.07, 12.188], [1.202, 9.896, 5.998], [1.726, 8.403, 5.518], [7.926, 4.324, 11.677], [1.096, 9.805, 7.602], [4.09, 7.516, 8.682], [7.354, 10.024, 5.519], [8.017, 2.753, 12.148], [4.484, 2.332, 11.781], [0.808, 2.693, 9.798], [10.402, 6.494, 5.785], [4.464, 9.368, 22.314], [9.72, 9.364, 22.327], [5.61, 0.616, 22.748], [3.822, 9.336, 18.734], [1.97, 4.094, 19.056], [0.684, 2.364, 20.93], [7.631, 7.596, 19.012], [5.936, 5.867, 20.929], [5.606, 4.118, 22.744], [5.469, 9.424, 17.448], [4.46, 5.865, 22.314], [8.466, 2.364, 20.744], [5.803, 0.904, 17.075], [1.801, 0.616, 21.212], [9.688, 3.861, 18.077], [1.293, 7.719, 17.194], [9.603, 0.87, 17.931], [8.62, 5.716, 18.557], [0.687, 9.365, 20.931], [8.462, 5.867, 20.743], [1.969, 0.625, 19.109], [2.307, 5.856, 17.216], [5.833, 0.387, 15.156], [1.796, 7.614, 21.208], [5.877, 4.158, 16.875], [3.28, 2.433, 18.526], [7.444, 5.757, 16.973], [3.17, 0.62, 22.687], [0.948, 0.33, 17.397], [0.363, 7.61, 22.742], [3.655, 5.885, 18.671], [5.606, 7.616, 22.745], [5.814, 7.918, 15.177], [7.346, 4.138, 19.13], [8.424, 0.616, 22.705], [6.218, 7.559, 17.132], [4.461, 2.365, 22.316], [4.5, 0.788, 18.758], [3.209, 5.862, 20.725], [7.174, 2.444, 17.048], [1.798, 4.114, 21.209], [3.215, 9.376, 20.727], [4.838, 7.554, 18.889], [5.941, 9.368, 20.935], [8.4, 2.381, 18.611], [10.329, 6.294, 17.636], [3.167, 4.117, 22.683], [9.718, 2.361, 22.326], [0.681, 5.862, 20.926], [5.835, 4.306, 15.011], [8.421, 7.616, 22.7], [7.052, 4.116, 21.226], [0.363, 4.112, 22.744], [4.516, 2.424, 16.805], [3.214, 2.363, 20.726], [0.417, 9.461, 15.904], [3.167, 7.618, 22.677], [7.308, 0.563, 19.005], [8.648, 9.441, 18.566], [0.053, 9.02, 18.348], [9.716, 5.862, 22.325], [8.139, 8.72, 16.759], [8.42, 4.115, 22.7], [8.47, 9.373, 20.744], [0.948, 4.356, 17.177], [0.368, 0.613, 22.747], [2.248, 7.65, 19.043], [7.056, 0.617, 21.229], [4.898, 5.99, 16.977], [5.94, 2.366, 20.936], [7.051, 7.617, 21.226], [1.639, 2.321, 17.088], [0.955, 4.829, 15.183], [6.557, 9.428, 14.297], [3.606, 9.096, 15.048], [4.224, 5.967, 14.78], [9.394, 8.662, 15.285], [4.546, 4.069, 18.689], [5.664, 2.445, 13.665], [2.616, 9.427, 17.124], [2.106, 7.289, 15.144], [5.724, 3.13, 10.116], [7.674, 5.806, 14.493], [9.187, 0.421, 12.05], [10.069, 6.998, 14.62], [9.827, 7.032, 12.378]]}, "structure_after_r2SCAN": {"cell_angstrom": [10.5, 10.5, 28.0], "elements": "O O O Si O Si O Si O O O Si Si O Si O Si O O Si O O O Si Si O O O Si Si O Si O Si O Si O Si O Si O O Si O Si O O O O Si O O O O O O O O O O Si O Si O Si O O O O O Si O Hf Hf O Hf O O O O O O Hf O Hf Hf O Hf O Hf O O O O O Hf Hf Hf O O Hf O Hf O O O O Hf Hf O O O Hf O O O Hf O O Hf O O O Hf O O O O O O Hf O Hf O O O Hf O O Hf O O Hf O O Ga Na Na Ga O Na O O Na Na O O Na", "tags": "11101001101000111110100100000011100101010110010010110101001111001000111022211212212212111122111211121212112121212212112221222121211121221212122111111111111111", "positions_angstrom": [[2.594, 5.944, 10.033], [6.548, 9.622, 12.421], [4.438, 0.621, 9.832], [3.048, 6.274, 8.483], [5.659, 5.935, 9.892], [3.704, 4.766, 6.018], [3.866, 1.414, 7.528], [2.244, 9.454, 11.375], [0.795, 9.074, 12.037], [5.513, 8.206, 5.403], [9.027, 5.323, 12.334], [8.765, 9.824, 6.336], [5.03, 0.634, 8.345], [2.208, 0.648, 5.58], [1.651, 6.28, 14.234], [2.888, 0.331, 11.935], [5.646, 7.315, 9.007], [8.604, 8.42, 11.179], [8.408, 1.587, 9.862], [8.962, 6.721, 6.527], [4.239, 5.825, 12.154], [8.94, 5.704, 7.807], [10.147, 10.12, 5.492], [2.895, 6.498, 11.543], [7.987, 1.631, 8.323], [7.657, 6.452, 5.557], [0.04, 3.918, 8.964], [5.44, 9.821, 7.454], [5.764, 9.775, 5.847], [8.961, 4.293, 8.604], [3.155, 8.117, 11.598], [6.992, 8.493, 11.385], [0.696, 1.438, 8.776], [3.611, 1.467, 5.928], [2.461, 5.691, 5.415], [5.713, 5.853, 11.514], [8.666, 0.412, 7.526], [9.113, 1.823, 11.295], [1.766, 6.825, 7.662], [0.805, 10.346, 9.07], [6.324, 6.992, 7.601], [8.102, 4.369, 9.967], [3.594, 1.53, 10.989], [6.371, 1.542, 8.396], [6.106, 6.777, 5.995], [9.281, 9.079, 13.464], [8.414, 3.063, 7.674], [5.112, 5.533, 5.592], [2.11, 9.724, 9.801], [1.471, 6.856, 6.053], [6.3, 8.498, 9.888], [10.093, 9.929, 10.023], [4.819, 0.511, 5.252], [2.462, 2.546, 10.222], [8.879, 8.308, 6.932], [6.452, 4.507, 11.887], [3.632, 4.993, 7.639], [3.628, 3.132, 5.606], [1.73, 6.094, 12.572], [10.56, 2.509, 11.132], [9.725, 9.55, 11.676], [6.528, 7.095, 12.084], [1.202, 9.896, 5.998], [1.726, 8.403, 5.518], [8.069, 4.346, 11.644], [1.096, 9.805, 7.602], [4.09, 7.516, 8.682], [7.354, 10.024, 5.519], [8.151, 2.794, 12.122], [4.628, 2.377, 11.784], [0.892, 2.704, 9.756], [10.402, 6.494, 5.785], [5.712, 9.395, 21.928], [10.969, 9.39, 21.94], [6.859, 0.642, 22.362], [4.945, 9.402, 18.312], [3.202, 4.149, 18.683], [1.933, 2.39, 20.544], [8.856, 7.653, 18.602], [7.185, 5.894, 20.543], [6.855, 4.145, 22.358], [6.589, 9.465, 17.074], [5.708, 5.892, 21.928], [9.715, 2.39, 20.357], [7.041, 0.927, 16.772], [3.05, 0.642, 20.826], [10.887, 3.894, 17.764], [2.45, 7.704, 16.835], [10.85, 0.912, 17.647], [9.808, 5.736, 18.189], [1.936, 9.392, 20.545], [9.71, 5.894, 20.357], [3.211, 0.595, 18.673], [3.531, 5.852, 16.746], [7.07, 0.492, 14.852], [3.045, 7.641, 20.822], [7.057, 4.176, 16.566], [4.489, 2.433, 18.147], [8.619, 5.794, 16.631], [4.419, 0.647, 22.301], [2.133, 0.373, 16.92], [1.612, 7.636, 22.356], [4.832, 5.911, 18.288], [6.855, 7.642, 22.359], [6.99, 7.907, 14.902], [8.546, 4.162, 18.759], [9.673, 0.642, 22.319], [7.371, 7.611, 16.866], [5.71, 2.392, 21.93], [5.72, 0.816, 18.434], [4.458, 5.889, 20.339], [8.396, 2.496, 16.683], [3.046, 4.14, 20.823], [4.464, 9.403, 20.34], [5.994, 7.62, 18.559], [7.19, 9.395, 20.549], [9.613, 2.416, 18.24], [11.553, 6.3, 17.363], [4.416, 4.143, 22.296], [10.967, 2.388, 21.94], [1.93, 5.889, 20.54], [6.788, 4.342, 14.734], [9.67, 7.643, 22.314], [8.3, 4.143, 20.839], [1.612, 4.139, 22.358], [5.716, 2.404, 16.461], [4.463, 2.39, 20.34], [1.427, 9.765, 15.348], [4.416, 7.644, 22.291], [8.51, 0.595, 18.613], [9.872, 9.512, 18.183], [1.252, 9.051, 17.857], [10.964, 5.888, 21.939], [9.238, 8.965, 16.358], [9.669, 4.141, 22.313], [9.719, 9.4, 20.358], [2.117, 4.358, 16.862], [1.616, 0.639, 22.36], [3.431, 7.651, 18.643], [8.305, 0.643, 20.843], [6.103, 6.038, 16.685], [7.189, 2.392, 20.55], [8.3, 7.643, 20.84], [2.84, 2.364, 16.708], [1.732, 4.831, 14.939], [7.51, 9.452, 14.034], [4.385, 9.133, 14.256], [5.016, 5.898, 14.687], [10.431, 8.842, 14.881], [5.742, 4.087, 18.311], [6.18, 2.45, 13.544], [3.74, 9.412, 16.64], [2.831, 7.281, 14.748], [5.832, 3.17, 10.086], [8.436, 5.993, 14.31], [9.214, 0.503, 12.152], [10.741, 7.04, 14.502], [10.227, 6.95, 12.126]]}, "run_times": ["melt and quench of 2 cells with the learned potential PET-MAD, 64 runs (158 atoms): 2,685 to 6,241 s each on 4 vCPUs (AMD EPYC, Intel Xeon).", "r²SCAN relaxation, 125 runs (158 atoms): 138 to 780 s each on 16 vCPUs (AMD EPYC, Intel Xeon).", "HSE06 single point, 4 runs (158 atoms): 514 to 1,085 s each on 16 vCPUs (AMD EPYC, Intel Xeon)."]}